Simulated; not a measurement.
{"kind": "a ferroelectric domain wall's energy and its barrier to moving", "material": "ZnO", "phase": "wurtzite (P6₃mc), whose non-polar parent has flat hexagonal layers. That phase is assumed, and needn't be the stable one, nor switch in practice", "condition": "a bulk crystal strained across its polar axis, by +3% in both directions, with c relaxed, as in a film", "wall": "180° wall on (31-40), an IDB* with a kink every 3½ cells, whose step moves those kinks", "method": "Plane-wave PAW DFT at 0 K, with no applied field and no zero-point energy, in our DFT code, whose builds are named with the runs below. The main method is r²SCAN+rVV10, on whose forces the structures were relaxed. The periodic cell has 140 sites and two walls, and is 28 Å long. Its first two vectors are the single domain's, and its third was free, under that domain's own stress, so that the energies are enthalpies. The two domains were joined at a plane and relaxed, from 3 starts. The learned potential PET-MAD then relaxed 15 shaken or shifted copies of one wall, and DFT tried 2 of the other forms that it found. The step is a climbing elastic band of 7 images, on which one wall moves by 0.80 Å to its next like place, everywhere at once. PET-MAD relaxed 4 starting paths, and DFT 1 of them, with steps that the potential proposed. All that was done again in r²SCAN and PBEsol, each from its own relaxed crystal. The values in LDA and HSE06 are single points on the main method's structures, stretched to each one's own lattice, which tend to agree better than separate relaxations would. Our DFT code's energies are on a 4×2×1 k-mesh through Γ, where the relaxations had it shifted, at a cutoff of 540 eV (510 in HSE06). Its search for lower electronic states was on for each of those points, which were closed shells, without spin. A real wall moves far more easily, by small nuclei and with the help of heat.", "numerical_checks": "In a few early wurtzites and PbTiO₃, VASP's wall energies and barriers on the same structures lay within 3% of these. In 19 walls a search three times as wide changed no energy by over 0.1%, and lowered no barrier by over 3.4 mJ/m² (7%). In short cells of 17 wurtzites and PbTiO₃ the RPA's wall energies lay 3 to 14% over r²SCAN's, and its barriers within 9%. In AgI, CuI and CuBr its energies were 25 to 290% higher, and its barriers up to 41%. In nine fluorites its energies lay within 3%, but for the Pbca wall's, which were about 10 mJ/m² (35 to 71%) lower, and its barriers were up to 54% higher. In longer cells GaN's values moved by under 1%, and the energy and barrier of PbTiO₃'s 90° wall by 1.5 and 11%.", "series": ["The 180° wall on (31-40), an IDB* with a kink every 3½ cells, whose step moves those kinks, in bulk ZnO that is strained across its polar axis, changing the biaxial strain"], "lab_check": "No measured barrier or binding energy was found, nor any directly measured wall energy, so those are unchecked. The main method met five of six marks on walls' structure and gap, which were set beforehand. At GaN's (10-10) wall one domain's Ga layers lie 7.5 pm along c from the other's N layers, against a measured 8 ± 1 (7% less), and the wall expands by 4.7 pm, against 0 ± 4, which is the miss (1.7% of the planes' spacing; Labat et al., doi:10.1021/acsnano.5b03857). That plane is lower than (11-20), as is seen. The gap there is unchanged within 0.4%, where luminescence suggests a fall of 0.55% (arXiv:1607.04036). That met its mark only barely, so small changes of a gap shouldn't be trusted. In GaN with 31% Sc, the steps between facing columns are 2% larger for the metals, and 15% smaller for N, than those imaged in a film that its authors modelled at that share (arXiv:2312.08645).", "wall_energy_mJ_per_m2": {"r²SCAN+rVV10": 159.2, "r²SCAN": 147.1, "PBEsol": 142.9, "LDA": 164.7, "HSE06": 132.4}, "barrier_to_one_step_mJ_per_m2": {"r²SCAN+rVV10": 38.9, "r²SCAN": 39.9, "PBEsol": 40.0, "LDA": 43.5, "HSE06": 41.8}, "agreement": "The methods agree on the sign of the wall's energy, and span 20% of the largest value. The methods agree on the sign of the barrier, and span 11% of the largest value.", "frame": "The wall lies in the xy plane, with the domain A above it and B below, and a step moves it upwards, so that B grows. From the non-polar parent, A's cations are shifted against its anions towards +x, and B's towards −x, and at a 90° wall both towards +z as well. A row is a line of atoms along x.", "in_r²SCAN+rVV10": {"single_domain": {"lattice_Å": {"a": 3.323, "c": 5.018}, "tensile_stress_GPa": {"a": 6.1, "c": 0.0}, "change_of_polarisation_as_the_wall_passes_by_Berry_phases_µC_per_cm2": 143.5}, "expansion_across_the_wall_pm": 6, "offset_of_A's_cation_lattice_from_B's_along_x_and_y_pm": [58, 0], "rows_across_the_wall": {"columns": "element, height above the wall (Å), shift along x (Å) from the middle of its three anions in the basal plane and the two along c", "rows": ["Zn -6.5 -0.516", "Zn -6.3 -0.516", "Zn -5.7 -0.516", "Zn -5.5 -0.515", "Zn -4.9 -0.517", "Zn -4.7 -0.515", "Zn -4.1 -0.518", "Zn -3.9 -0.516", "Zn -3.3 -0.518", "Zn -3.1 -0.508", "Zn -2.5 -0.509", "Zn -2.3 -0.500", "Zn -1.7 -0.387", "Zn -1.5 -0.501", "Zn -0.9 -0.386", "Zn -0.7 -0.378", "Zn -0.1 -0.378", "Zn 0.1 0.378", "Zn 0.7 0.378", "Zn 0.9 0.386", "Zn 1.5 0.501", "Zn 1.7 0.387", "Zn 2.3 0.500", "Zn 2.5 0.509", "Zn 3.1 0.508", "Zn 3.3 0.518", "Zn 3.9 0.516", "Zn 4.1 0.518", "Zn 4.7 0.515", "Zn 4.9 0.517", "Zn 5.5 0.515", "Zn 5.7 0.516", "Zn 6.3 0.516", "Zn 6.5 0.516", "Zn 7.0 0.516"]}, "bonds_and_charges": {"about": "An ion's neighbours are the counter-ions within 1.27 times the mean of its three shortest bonds.", "in_a_domain": {"Zn": {"ions_by_number_of_neighbours": {"4": 2}, "shortest_mean_longest_bond_Å": [1.986, 1.988, 1.993], "least_and_most_Bader_charge": [1.29, 1.29]}, "O": {"least_and_most_Bader_charge": [-1.29, -1.29]}}, "within_2.9_Å_of_the_wall": {"Zn": {"ions_by_number_of_neighbours": {"4": 14}, "shortest_mean_longest_bond_Å": [1.959, 1.991, 2.053], "least_and_most_Bader_charge": [1.29, 1.29]}, "O": {"least_and_most_Bader_charge": [-1.3, -1.29]}}, "the_same_at_the_top_of_the_step": {"Zn": {"ions_by_number_of_neighbours": {"4": 15}, "shortest_mean_longest_bond_Å": [1.948, 1.995, 2.358], "least_and_most_Bader_charge": [1.29, 1.29]}, "O": {"least_and_most_Bader_charge": [-1.3, -1.29]}}}, "step": {"wall's_area_in_the_cell_Å2": 60.1, "images'_energies_meV": [0, 45, 122, 146, 141, 146, 122, 48, 0], "share_of_the_step's_dipole_by_formal_charges": [0.0, 0.13, 0.26, 0.38, 0.5, 0.62, 0.74, 0.87, 1.0], "furthest_move": "Zn, by 0.50 Å", "order": "The cell's 2 moving rows go one after another.", "field_that_would_tilt_every_image_below_the_start_to_first_order_MV_per_cm": 11.0}}, "in_r²SCAN": {"lattice_Å": {"a": 3.333, "c": 5.04}, "tensile_stress_GPa": {"a": 6.2, "c": 0.0}, "change_of_polarisation_as_the_wall_passes_by_Berry_phases_µC_per_cm2": 144.0}, "in_PBEsol": {"lattice_Å": {"a": 3.326, "c": 5.045}, "tensile_stress_GPa": {"a": 6.0, "c": 0.0}, "change_of_polarisation_as_the_wall_passes_by_Berry_phases_µC_per_cm2": 145.6}, "band_edges": {"about": "On the k-mesh, with the potentials lined up in the middles of the domains.", "r²SCAN+rVV10": {"gap_of_a_single_domain_eV": 1.235, "gap_of_the_cell_with_walls_eV": 1.229, "shifts_of_its_valence_and_conduction_edges_eV": [0.02, 0.01]}, "HSE06": {"gap_of_a_single_domain_eV": 2.51, "gap_of_the_cell_with_walls_eV": 2.508, "shifts_of_its_valence_and_conduction_edges_eV": [0.02, 0.01]}}, "structure_in_r²SCAN+rVV10": {"about": "The atoms within 5.5 Å of the plane where the domains were joined, in Å.", "cell": [[5.018, 0.0, 0.0], [0.0, 11.98, 0.0], [0.0, 6.909, 28.045]], "atoms": ["Zn -0.290 0.362 -5.477", "O 2.734 0.362 -5.480", "Zn 2.217 2.206 -4.955", "O 0.225 2.207 -4.950", "Zn -0.290 9.116 -4.679", "O 2.734 9.114 -4.682", "Zn 2.216 -1.023 -4.157", "O 0.225 -1.021 -4.149", "Zn -0.291 5.893 -3.886", "O 2.734 5.889 -3.887", "Zn 2.217 7.730 -3.355", "O 0.225 7.734 -3.349", "Zn -0.287 2.665 -3.083", "O 2.735 2.668 -3.092", "Zn 2.221 4.507 -2.551", "O 0.226 4.510 -2.555", "Zn -0.283 -0.559 -2.279", "O 2.736 -0.563 -2.292", "Zn 2.253 1.278 -1.781", "O 0.204 1.282 -1.765", "Zn -0.283 8.200 -1.480", "O 2.736 8.194 -1.491", "Zn 2.254 10.033 -0.974", "O 0.205 10.038 -0.959", "Zn -0.252 4.994 -0.703", "O 2.713 4.977 -0.698", "Zn 2.257 6.808 -0.169", "O 0.204 6.819 -0.156", "Zn 0.248 1.749 0.170", "O 2.302 1.737 0.156", "Zn 2.758 3.563 0.703", "O -0.207 3.580 0.698", "Zn 0.252 10.504 0.975", "O 2.301 10.499 0.961", "Zn 2.789 0.357 1.480", "O -0.230 0.363 1.492", "Zn 0.253 7.279 1.781", "O 2.302 7.275 1.765", "Zn 2.788 9.116 2.281", "O -0.230 9.120 2.294", "Zn 0.285 4.050 2.551", "O 2.280 4.047 2.555", "Zn 2.792 5.892 3.083", "O -0.230 5.890 3.092", "Zn 0.289 0.826 3.356", "O 2.281 0.823 3.350", "Zn 2.797 2.663 3.886", "O -0.228 2.668 3.886", "Zn 0.290 9.581 4.158", "O 2.281 9.578 4.151", "Zn 2.796 11.421 4.680", "O -0.228 11.423 4.684", "Zn 0.289 6.351 4.955", "O 2.281 6.350 4.950", "Zn 2.796 8.194 5.479", "O -0.228 8.195 5.482"]}, "run_times": ["r²SCAN+rVV10 relaxation of the unit cell in our DFT code, with starts or steps proposed by the learned potential PET-MAD, and its Berry phases, 2 runs (4 atoms): 21 to 22 s each on 8 vCPUs (AMD EPYC).", "r²SCAN+rVV10 relaxations and elastic bands of a clean wall in our DFT code, with starts or steps proposed by the learned potential PET-MAD (140 atoms): 2,216 s on 8 vCPUs (AMD EPYC).", "r²SCAN+rVV10 single points in our DFT code, with a search for lower electronic states (140 atoms): 189 s on 8 vCPUs (AMD EPYC).", "LDA relaxation of the unit cell in our DFT code, with starts or steps proposed by the learned potential PET-MAD, and its Berry phases, 2 runs (4 atoms): 22 to 32 s each on 8 vCPUs (AMD EPYC).", "LDA single points in our DFT code, with a search for lower electronic states (140 atoms): 139 s on 8 vCPUs (AMD EPYC).", "HSE06 relaxation of the unit cell in our DFT code, with starts or steps proposed by the learned potential PET-MAD, 2 runs (4 atoms): 25 to 30 s each on 8 vCPUs (AMD EPYC).", "HSE06 single points in our DFT code, with a search for lower electronic states (140 atoms): 72 s on one H200.", "r²SCAN relaxation of the unit cell in our DFT code, with starts or steps proposed by the learned potential PET-MAD, and its Berry phases, 2 runs (4 atoms): 23 to 27 s each on 8 vCPUs (AMD EPYC).", "r²SCAN relaxations and elastic bands of a clean wall in our DFT code, with starts or steps proposed by the learned potential PET-MAD (140 atoms): 1,725 s on 8 vCPUs (AMD EPYC).", "r²SCAN single points in our DFT code, with a search for lower electronic states (140 atoms): 156 s on 8 vCPUs (AMD EPYC).", "PBEsol relaxation of the unit cell in our DFT code, with starts or steps proposed by the learned potential PET-MAD, and its Berry phases, 2 runs (4 atoms): 19 to 23 s each on 8 vCPUs (AMD EPYC).", "PBEsol relaxations and elastic bands of a clean wall in our DFT code, with starts or steps proposed by the learned potential PET-MAD (140 atoms): 1,234 s on 8 vCPUs (AMD EPYC).", "PBEsol single points in our DFT code, with a search for lower electronic states (140 atoms): 152 s on 8 vCPUs (AMD EPYC)."]}